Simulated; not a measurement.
{"formula": "CsLiCeS3", "space_group": "P2_1/m", "property": "spin–orbit splittings at the band edges", "method": {"name": "r²SCAN with spin–orbit coupling", "program": "dft", "known_error": "In our tests on 11 semiconductors with no atom heavier than tellurium, r²SCAN's split-off energies were typically 5% under the measured ones (in Carrier and Wei, arXiv:cond-mat/0403409), while its gaps are usually too narrow, and its spin splittings have had only one test against measurement (Sakano et al., arXiv:1205.3005)."}, "notes": ["The bands, and so the gap, were made self-consistent with spin–orbit coupling, with no atom moved.", "The crystal has an inversion, which with time reversal keeps every level twofold, so no band's spins are split.", "Coordinates of k are in the reciprocal axes of the conventional cell.", "The remaining notes are on the crystal's structure and ground state.", "r²SCAN leaves the 4f electron of trivalent Ce at the Fermi level, which can make an insulator a metal. A partly filled 4f shell has several states in r²SCAN, and a calculation can end in one that is up to 0.1 eV per atom above the lowest.", "The gap in r²SCAN+rVV10 is typically 20 to 30% too narrow, by our tests."], "caution": "The crystal's structure or ground state is in some doubt; see the notes after the results.", "values": {"r²SCAN_gap_without_the_coupling_eV": 1.29, "r²SCAN_gap_with_the_coupling_eV": 1.21, "valence_top_at": "Γ", "conduction_bottom_at": "near k = (0.5, 0.46, −0.5)", "valence_spin_splitting_meV": 0, "valence_spin_splitting_coefficient_α_eV_Å": 0, "conduction_spin_splitting_meV": 0, "conduction_spin_splitting_coefficient_α_eV_Å": 0}, "structure": {"cell": {"a": 9.105, "b": 4.166, "c": 9.547, "beta": 109.12}, "sites": [["Cs", "2e", 0.2165, 0.25, 0.2613], ["Li", "2e", 0.0783, 0.25, 0.5965], ["Ce", "2e", 0.6818, 0.25, 0.1543], ["S", "2e", 0.133, 0.25, 0.8648], ["S", "2e", 0.5233, 0.25, 0.8512], ["S", "2e", 0.8067, 0.25, 0.4445]], "relaxed_in": "r²SCAN+rVV10", "starting_structure": "a calculated one from the Alexandria database"}, "ground_state": {"method": "r²SCAN+rVV10", "program": "dft", "energy_above_hull_meV_per_atom": 18, "magnetic_order": "none"}, "notes_on_the_results": {"notes": ["Without the coupling, neither edge is a threefold level that lies clear of the other bands, so no split-off energy is given.", "The remaining notes are on the crystal's structure and ground state.", "Its Ce comes out tetravalent, with no moment, which is doubtful in a compound without N, O, F or Cl: in our tests Ce was trivalent in all 30 such compounds that had a gap and a measured structure, though most of their formulas ask for that. So the real crystal, if it exists, may have moments on Ce, and then a narrower gap or none, whatever the method's usual error."]}, "run_times": {"this_property": ["r²SCAN single point, 2 runs (12 atoms): 11 s (32 k-points) and 13 s (120 k-points) on 4 vCPUs.", "r²SCAN single point with band energies (12 atoms, 32 k-points, bands at 84 k-points): 11 s on 16 vCPUs (Intel Xeon).", "r²SCAN single point with band energies (12 atoms, 32 k-points, bands at 5 k-points): 13 s on 4 vCPUs (Intel Xeon).", "r²SCAN+SOC single point with band energies (12 atoms, 32 k-points, with a search for the band edges over many further k-points): 8 s on 16 vCPUs (AMD EPYC).", "Together these used 7.5 vCPU-minutes."]}}